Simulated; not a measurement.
{"formula": "K6Co3Cl14", "space_group": "P1", "property": "electric field gradients and quadrupole couplings", "method": {"name": "r²SCAN+U+rVV10 (U = 2.3 eV on Co)", "program": "dft", "known_error": "In our tests on 74 crystals, none a known magnet or with a U, 83 quadrupole couplings lay typically 10% from the measured ones, but small ones can be far off, and in four salts with nearly degenerate d orbitals Fe's Mössbauer splittings were mostly 1.6 to 3 times too large."}, "notes": ["The gradients are for atoms at rest. Vzz is the tensor's principal value of largest size. A coupling is the size of eQVzz/h, for the isotope's tabulated quadrupole moment Q (Stone, IAEA, INDC(NDS)-0833, 2021). A site's number counts its element's sites in the structure's order.", "The gradients are those of the magnetic state, whose order, uneven filling of the orbitals or slight distortion can give a site a gradient or an asymmetry that the structure's symmetry forbids. Where it makes a site's atoms differ, the largest is given. An NQR line leaves out the hyperfine field of that order, which would split it.", "The remaining notes are on the crystal's structure and ground state.", "In our tests on five chlorides and bromides, the gap in r²SCAN with a U was up to 1.5 eV too narrow.", "r²SCAN+U+rVV10 can choose the wrong magnetic order, or give one to a crystal that really has none.", "With a U, an order of the d orbitals can distort a crystal far more than it really does."], "caution": "Some of these results are doubtful; see the notes after them.", "values": {"sites": {"K1": {"Vzz_1e21_V_per_m2": -1.33, "asymmetry": 0.93, "isotope": "39K", "quadrupole_coupling_size_MHz": 1.93, "highest_NQR_line_MHz": 1.1}, "K2": {"Vzz_1e21_V_per_m2": 1.46, "asymmetry": 0.88, "isotope": "39K", "quadrupole_coupling_size_MHz": 2.13, "highest_NQR_line_MHz": 1.19}, "K3": {"Vzz_1e21_V_per_m2": 1.53, "asymmetry": 0.84, "isotope": "39K", "quadrupole_coupling_size_MHz": 2.23, "highest_NQR_line_MHz": 1.24}, "K4": {"Vzz_1e21_V_per_m2": -1.77, "asymmetry": 0.14, "isotope": "39K", "quadrupole_coupling_size_MHz": 2.58, "highest_NQR_line_MHz": 1.3}, "K5": {"Vzz_1e21_V_per_m2": -1.87, "asymmetry": 0.24, "isotope": "39K", "quadrupole_coupling_size_MHz": 2.72, "highest_NQR_line_MHz": 1.37}, "K6": {"Vzz_1e21_V_per_m2": -1.87, "asymmetry": 0.23, "isotope": "39K", "quadrupole_coupling_size_MHz": 2.72, "highest_NQR_line_MHz": 1.37}, "Co1": {"Vzz_1e21_V_per_m2": -0.3, "asymmetry": 0.28, "isotope": "59Co", "quadrupole_coupling_size_MHz": 3.01, "highest_NQR_line_MHz": 0.641}, "Co2": {"Vzz_1e21_V_per_m2": 17.2, "asymmetry": 0.05, "isotope": "59Co", "quadrupole_coupling_size_MHz": 174, "highest_NQR_line_MHz": 37.4}, "Co3": {"Vzz_1e21_V_per_m2": 19.3, "asymmetry": 0.13, "isotope": "59Co", "quadrupole_coupling_size_MHz": 196, "highest_NQR_line_MHz": 42.0}, "Cl1": {"Vzz_1e21_V_per_m2": 8.7, "asymmetry": 0.12, "Vzz_axis": "towards a neighbouring Co", "isotope": "35Cl", "quadrupole_coupling_size_MHz": 17.2, "highest_NQR_line_MHz": 8.61}, "Cl2": {"Vzz_1e21_V_per_m2": 8.73, "asymmetry": 0.15, "Vzz_axis": "towards a neighbouring Co", "isotope": "35Cl", "quadrupole_coupling_size_MHz": 17.2, "highest_NQR_line_MHz": 8.65}, "Cl3": {"Vzz_1e21_V_per_m2": 8.77, "asymmetry": 0.14, "Vzz_axis": "towards a neighbouring Co", "isotope": "35Cl", "quadrupole_coupling_size_MHz": 17.3, "highest_NQR_line_MHz": 8.7}, "Cl4": {"Vzz_1e21_V_per_m2": 11.3, "asymmetry": 0.25, "Vzz_axis": "along a (towards a neighbouring Co)", "isotope": "35Cl", "quadrupole_coupling_size_MHz": 22.3, "highest_NQR_line_MHz": 11.2}, "Cl5": {"Vzz_1e21_V_per_m2": 13.4, "asymmetry": 0.16, "Vzz_axis": "towards a neighbouring Co", "isotope": "35Cl", "quadrupole_coupling_size_MHz": 26.4, "highest_NQR_line_MHz": 13.3}, "Cl6": {"Vzz_1e21_V_per_m2": 12.3, "asymmetry": 0.08, "Vzz_axis": "towards a neighbouring Co", "isotope": "35Cl", "quadrupole_coupling_size_MHz": 24.3, "highest_NQR_line_MHz": 12.2}, "Cl7": {"Vzz_1e21_V_per_m2": 13.3, "asymmetry": 0.11, "Vzz_axis": "towards a neighbouring Co", "isotope": "35Cl", "quadrupole_coupling_size_MHz": 26.2, "highest_NQR_line_MHz": 13.1}, "Cl8": {"Vzz_1e21_V_per_m2": 8.09, "asymmetry": 0.0, "Vzz_axis": "along a (towards a neighbouring Co)", "isotope": "35Cl", "quadrupole_coupling_size_MHz": 16.0, "highest_NQR_line_MHz": 7.99}, "Cl9": {"Vzz_1e21_V_per_m2": 11.2, "asymmetry": 0.32, "Vzz_axis": "towards a neighbouring Co", "isotope": "35Cl", "quadrupole_coupling_size_MHz": 22.1, "highest_NQR_line_MHz": 11.3}, "Cl10": {"Vzz_1e21_V_per_m2": 11.5, "asymmetry": 0.27, "Vzz_axis": "towards a neighbouring Co", "isotope": "35Cl", "quadrupole_coupling_size_MHz": 22.8, "highest_NQR_line_MHz": 11.5}, "Cl11": {"Vzz_1e21_V_per_m2": 11.4, "asymmetry": 0.26, "Vzz_axis": "towards a neighbouring Co", "isotope": "35Cl", "quadrupole_coupling_size_MHz": 22.5, "highest_NQR_line_MHz": 11.4}, "Cl12": {"Vzz_1e21_V_per_m2": 12.4, "asymmetry": 0.1, "Vzz_axis": "towards a neighbouring Co", "isotope": "35Cl", "quadrupole_coupling_size_MHz": 24.4, "highest_NQR_line_MHz": 12.2}, "Cl13": {"Vzz_1e21_V_per_m2": 13.5, "asymmetry": 0.09, "Vzz_axis": "towards a neighbouring Co", "isotope": "35Cl", "quadrupole_coupling_size_MHz": 26.6, "highest_NQR_line_MHz": 13.3}, "Cl14": {"Vzz_1e21_V_per_m2": 13.5, "asymmetry": 0.13, "Vzz_axis": "towards a neighbouring Co", "isotope": "35Cl", "quadrupole_coupling_size_MHz": 26.6, "highest_NQR_line_MHz": 13.3}}}, "structure": {"cell": {"a": 6.118, "b": 10.809, "c": 10.885, "alpha": 60.27, "beta": 89.55, "gamma": 89.61}, "sites": [["K", "1a", 0, 0, 0], ["K", "1a", 0.0003, 0.4899, 0.4131], ["K", "1a", 0.0091, 0.9036, 0.5065], ["K", "1a", 0.4629, 0.276, 0.2677], ["K", "1a", 0.4645, 0.7604, 0.8685], ["K", "1a", 0.4668, 0.3618, 0.7844], ["Co", "1a", 0.0423, 0.4658, 0.9747], ["Co", "1a", 0.5632, 0.7965, 0.3053], ["Co", "1a", 0.7052, 0.1316, 0.6403], ["Cl", "1a", 0.1632, 0.5552, 0.1134], ["Cl", "1a", 0.1644, 0.6063, 0.7476], ["Cl", "1a", 0.167, 0.2379, 0.0602], ["Cl", "1a", 0.2042, 0.7955, 0.3017], ["Cl", "1a", 0.4864, 0.0027, 0.5618], ["Cl", "1a", 0.4872, 0.052, 0.854], ["Cl", "1a", 0.4866, 0.3415, 0.5109], ["Cl", "1a", 0.6734, 0.4649, 0.9752], ["Cl", "1a", 0.6759, 0.7108, 0.1731], ["Cl", "1a", 0.682, 0.6684, 0.5213], ["Cl", "1a", 0.6847, 0.011, 0.2309], ["Cl", "1a", 0.9244, 0.2088, 0.4285], ["Cl", "1a", 0.9249, 0.2622, 0.7167], ["Cl", "1a", 0.9258, 0.9247, 0.7699]], "relaxed_in": "r²SCAN+U+rVV10 (U = 2.3 eV on Co)", "starting_structure": "a calculated one from the Alexandria database"}, "ground_state": {"method": "r²SCAN+U+rVV10", "program": "dft", "energy_above_hull_meV_per_atom": 45, "magnetic_order": "ferrimagnetic", "kind_of_order_is_decided_in_this_method": false}, "notes_on_the_results": {"notes": ["By Löwdin's projections, Cl13's p orbital along the axis of Vzz holds 1.74 electrons, and the two across it 1.94 each on average; Cl14's p orbital along the axis of Vzz holds 1.74 electrons, and the two across it 1.94 each on average; Cl5's p orbital along the axis of Vzz holds 1.75 electrons, and the two across it 1.94 each on average. These counts move charge from anions to cations, so they compare only between sites with like neighbours, and to about 0.03 electron. In our tests such counts followed large changes of a gradient, but not always those of about 10%.", "Where the asymmetry is near 1, Vzz's sign and axis say little.", "The remaining notes are on the crystal's structure and ground state.", "The crystal's relaxation began in space group P3 with 23 atoms in the primitive cell, and didn't keep that symmetry.", "The magnetic order is undecided, since the lowest states are too close to rank with confidence.", "The electrons with a U may settle in several states, and this is the lowest that a search found in this cell."]}, "run_times": {"this_property": ["r²SCAN+U+rVV10 single point with electric field gradients (23 atoms, 72 k-points, spin-polarised): 6.1 min on 16 vCPUs (Intel Xeon).", "r²SCAN+U+rVV10 single point (23 atoms, 72 k-points, spin-polarised): 3.5 min on 16 vCPUs (Intel Xeon).", "Together these used 2.6 vCPU-hours."]}}